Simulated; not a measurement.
{"material": "amorphous Al₀.₉Ga₀.₁O₁.₅ on Si", "family": "amorphous insulators on silicon, germanium and other cubic channels", "design": {"channel": "Si", "host": "Al", "guest": "Ga", "share": 0.1, "nitrogen": 0}, "what": "one cell of amorphous Al₀.₉Ga₀.₁O₁.₅", "formula": "Al45Ga5O75", "method": "Quenched from the melt with the learned potential PET-MAD, which also gave the vibrations, and relaxed with its cell in r²SCAN (our DFT code). The gap with vibrations is from one snapshot, so its difference from the gap at rest is noisy. A gap is at Γ. It passes over one filled level for every 20 anions, and up to as many empty ones that are spread over fewer than ten atoms. Our DFT code is version 0.2.0, and VASP is version 6.6.1, in our patched build r10. PET-MAD gives forces in two ways, as the gradient of its energy and by a quicker direct prediction, which needn't agree with it. This cell was quenched with the gradient, and the glasses in the method's own check against measurements with the direct forces. The optical permittivity is from r²SCAN in VASP.", "check_against_measurements": {"summary": "This method failed its check, against internal photoemission from one group on 12 channels and photoemission from seven groups on silicon. Between channels, a change in the insulator's conduction edge over the channel's valence edge was 0.68 eV off (root mean square), where 0.5 was allowed and predicting no change gives 0.70. A change of insulator was 0.69 eV off for electrons, against 0.64, and 0.87 for holes, against 0.92. Without silica, both were about twice as far off as predicting no change. Against internal photoemission, the conduction edges of insulators other than silica lay 0.5 eV too low on silicon, on average, and 0.5 eV too high on germanium. Barriers for holes were 0.7 eV too high on average, and Al₂O₃'s and HfO₂'s on silicon 0.9 to 2.3 eV too high. Nine of the alloy channels weren't compared, SiGe among them. The channel's gap, which the barrier for electrons subtracts, is unchecked, as are the density, the permittivity and the bonds.", "properties": {}}, "caveats": ["By our own rule, a cell is partly crystallised if its cations' strongest Bragg peak is over half a perfect crystal's. Glassy ones have 0.15 to 0.4 of it, and some lie between.", "The hybrid's gaps of these glasses can miss those of real films by about 2 eV either way. Silica's is 9.9 eV against a measured 8.9 (Afanas'ev and Stesmans, 2000)."], "quench_ps": 13.8, "partly_crystallised": false, "density_g_cm3": 3.157, "optical_permittivity_zz": 2.745, "gap_ev": {"r2scan": 3.841, "hse06": 4.972, "dielectric_dependent_pbe0": 6.88, "dielectric_dependent_pbe0_with_vibrations": 6.578}, "cations": {"Al": {"anions_around": 4.489, "median_bond_angstrom": 1.812}, "Ga": {"anions_around": 4.0, "median_bond_angstrom": 1.87}}, "largest_force_left_ev_angstrom": 0.044, "structure_from_learned_potential": {"lattice_angstrom": [[11.34, 0.0, 0.0], [0.0, 11.34, 0.0], [0.0, 0.0, 11.34]], "sites_fractional": [["Al", 0.4807, 0.6092, 0.718], ["O", 0.1483, 0.8516, 0.3945], ["O", 0.849, 0.6058, 0.61], ["O", 0.3452, 0.7216, 0.4712], ["Al", 0.3519, 0.0566, 0.5488], ["O", 0.7464, 0.72, 0.9426], ["O", 0.3262, 0.3912, 0.0197], ["Al", 0.6627, 0.6411, 0.0825], ["O", 0.1186, 0.2304, 0.857], ["Ga", 0.9282, 0.3422, 0.3909], ["Al", 0.0838, 0.7743, 0.2644], ["O", 0.5018, 0.343, 0.7706], ["O", 0.6721, 0.4656, 0.4936], ["Al", 0.1954, 0.3007, 0.9801], ["O", 0.1795, 0.8363, 0.7251], ["Al", 0.298, 0.0218, 0.9819], ["O", 0.2995, 0.175, 0.0093], ["O", 0.5044, 0.3811, 0.1802], ["O", 0.5405, 0.2276, 0.0504], ["O", 0.4936, 0.3006, 0.492], ["O", 0.9249, 0.2353, 0.2643], ["Al", 0.4881, 0.3176, 0.3328], ["O", 0.9721, 0.4909, 0.0438], ["Ga", 0.0889, 0.2273, 0.2444], ["O", 0.6714, 0.3593, 0.9121], ["Al", 0.7663, 0.9534, 0.7325], ["O", 0.8317, 0.2775, 0.4977], ["O", 0.8158, 0.0628, 0.6208], ["Al", 0.6279, 0.3652, 0.0646], ["O", 0.1764, 0.6434, 0.9786], ["Al", 0.0596, 0.0898, 0.6166], ["Al", 0.8473, 0.0205, 0.0197], ["O", 0.6023, 0.132, 0.8448], ["Al", 0.4913, 0.8922, 0.1407], ["Al", 0.6873, 0.8054, 0.4238], ["O", 0.0903, 0.3278, 0.3979], ["Al", 0.1795, 0.6952, 0.4593], ["Al", 0.2937, 0.708, 0.2058], ["O", 0.8039, 0.6247, 0.1513], ["O", 0.6279, 0.5455, 0.7497], ["Al", 0.5257, 0.8288, 0.6255], ["Al", 0.8464, 0.2206, 0.6496], ["Al", 0.3983, 0.2726, 0.0979], ["O", 0.1988, 0.0679, 0.549], ["O", 0.7949, 0.8998, 0.104], ["Al", 0.8943, 0.7207, 0.4886], ["O", 0.7399, 0.1125, 0.1065], ["Al", 0.6132, 0.1055, 0.9987], ["O", 0.4152, 0.7945, 0.2544], ["Al", 0.3333, 0.0701, 0.2546], ["O", 0.3587, 0.9863, 0.1237], ["O", 0.4245, 0.152, 0.6458], ["O", 0.727, 0.8272, 0.2802], ["O", 0.0581, 0.4516, 0.6482], ["Ga", 0.4955, 0.0518, 0.7561], ["O", 0.9441, 0.7431, 0.338], ["Al", 0.6791, 0.8563, 0.9845], ["O", 0.3853, 0.2166, 0.2534], ["Al", 0.4194, 0.3309, 0.6366], ["O", 0.5786, 0.685, 0.5977], ["O", 0.1781, 0.9266, 0.9515], ["O", 0.4246, 0.5022, 0.6138], ["Al", 0.6441, 0.27, 0.7918], ["O", 0.4342, 0.7565, 0.743], ["Al", 0.855, 0.7661, 0.2034], ["O", 0.3714, 0.9837, 0.8428], ["Al", 0.1106, 0.7946, 0.0258], ["Al", 0.8684, 0.4777, 0.1497], ["O", 0.1726, 0.0905, 0.288], ["O", 0.4238, 0.4831, 0.3546], ["O", 0.3574, 0.9997, 0.3968], ["O", 0.5608, 0.9625, 0.0044], ["O", 0.2526, 0.3267, 0.638], ["O", 0.3915, 0.9235, 0.615], ["O", 0.016, 0.2332, 0.6479], ["O", 0.3651, 0.5993, 0.1217], ["O", 0.746, 0.6656, 0.4391], ["O", 0.9988, 0.038, 0.4774], ["O", 0.8129, 0.8649, 0.497], ["O", 0.5587, 0.9904, 0.2383], ["O", 0.2003, 0.8142, 0.1529], ["Ga", 0.1589, 0.4035, 0.5235], ["Al", 0.9834, 0.1531, 0.8559], ["O", 0.1818, 0.6547, 0.3031], ["Al", 0.1253, 0.3395, 0.7422], ["Al", 0.7089, 0.9744, 0.2291], ["Al", 0.6945, 0.579, 0.6058], ["O", 0.7638, 0.9713, 0.8955], ["O", 0.1585, 0.4367, 0.874], ["O", 0.7605, 0.357, 0.1447], ["Al", 0.3244, 0.8634, 0.747], ["Al", 0.5602, 0.4676, 0.8674], ["O", 0.5901, 0.5177, 0.0223], ["O", 0.5796, 0.7711, 0.0804], ["O", 0.8398, 0.8201, 0.7301], ["O", 0.6901, 0.2666, 0.6468], ["O", 0.027, 0.0297, 0.7566], ["O", 0.9752, 0.0879, 0.9933], ["O", 0.0434, 0.6877, 0.5479], ["O", 0.8683, 0.4737, 0.3139], ["O", 0.6086, 0.5887, 0.2409], ["Al", 0.0865, 0.904, 0.8234], ["Al", 0.7685, 0.2155, 0.2379], ["O", 0.971, 0.6087, 0.8174], ["O", 0.2238, 0.5442, 0.495], ["Al", 0.9915, 0.5893, 0.6634], ["O", 0.8493, 0.2133, 0.8062], ["Al", 0.8449, 0.0152, 0.4717], ["O", 0.5529, 0.863, 0.4673], ["Al", 0.8745, 0.7349, 0.8518], ["Al", 0.4142, 0.8476, 0.3995], ["Al", 0.1393, 0.0025, 0.415], ["Al", 0.4712, 0.5279, 0.211], ["O", 0.9965, 0.8142, 0.9116], ["O", 0.7814, 0.065, 0.3352], ["O", 0.6498, 0.2727, 0.3377], ["O", 0.4214, 0.5533, 0.861], ["O", 0.609, 0.9375, 0.7041], ["Al", 0.3772, 0.562, 0.4805], ["O", 0.9944, 0.784, 0.1349], ["Al", 0.3115, 0.543, 0.9743], ["O", 0.1299, 0.3031, 0.1184], ["Al", 0.6635, 0.3086, 0.4972], ["Al", 0.0592, 0.5437, 0.9337], ["Ga", 0.7167, 0.5354, 0.3499]]}, "structure_after_r2scan": {"lattice_angstrom": [[11.307, 0.053, 0.104], [0.053, 11.49, -0.142], [0.104, -0.142, 11.188]], "sites_fractional": [["Al", 0.478, 0.6114, 0.7207], ["O", 0.1486, 0.8517, 0.3961], ["O", 0.8477, 0.6067, 0.6132], ["O", 0.3438, 0.7208, 0.4711], ["Al", 0.3507, 0.055, 0.5512], ["O", 0.7502, 0.7212, 0.9404], ["O", 0.3279, 0.3886, 0.019], ["Al", 0.6624, 0.6422, 0.0854], ["O", 0.121, 0.2305, 0.8556], ["Ga", 0.9275, 0.3435, 0.3914], ["Al", 0.0835, 0.7745, 0.265], ["O", 0.4906, 0.3468, 0.7725], ["O", 0.6736, 0.4667, 0.4936], ["Al", 0.1977, 0.3, 0.9793], ["O", 0.1777, 0.8368, 0.7206], ["Al", 0.2976, 0.0221, 0.9833], ["O", 0.3012, 0.1744, 0.0096], ["O", 0.5068, 0.3796, 0.1785], ["O", 0.5451, 0.2239, 0.0479], ["O", 0.4955, 0.3049, 0.4938], ["O", 0.9245, 0.2333, 0.2646], ["Al", 0.4906, 0.3198, 0.3332], ["O", 0.9728, 0.4883, 0.0399], ["Ga", 0.0901, 0.2255, 0.2438], ["O", 0.6655, 0.3602, 0.9065], ["Al", 0.7675, 0.9529, 0.7299], ["O", 0.8328, 0.2819, 0.5019], ["O", 0.8163, 0.065, 0.6239], ["Al", 0.6293, 0.3629, 0.062], ["O", 0.1755, 0.6414, 0.9777], ["Al", 0.0565, 0.0896, 0.6167], ["Al", 0.85, 0.0186, 0.0203], ["O", 0.6004, 0.1305, 0.8401], ["Al", 0.4903, 0.8929, 0.1409], ["Al", 0.6878, 0.8049, 0.424], ["O", 0.0906, 0.3296, 0.3936], ["Al", 0.1784, 0.6958, 0.4598], ["Al", 0.2942, 0.7083, 0.2052], ["O", 0.8041, 0.623, 0.1516], ["O", 0.6247, 0.546, 0.7503], ["Al", 0.5235, 0.8255, 0.6261], ["Al", 0.8455, 0.2228, 0.6552], ["Al", 0.4011, 0.271, 0.0963], ["O", 0.1977, 0.0667, 0.5512], ["O", 0.7955, 0.9004, 0.1027], ["Al", 0.8932, 0.7234, 0.4934], ["O", 0.7405, 0.1114, 0.1073], ["Al", 0.6183, 0.1004, 0.9938], ["O", 0.4133, 0.7964, 0.2531], ["Al", 0.3381, 0.0725, 0.2568], ["O", 0.3584, 0.9864, 0.1239], ["O", 0.4272, 0.1494, 0.6444], ["O", 0.7273, 0.8273, 0.2795], ["O", 0.0565, 0.4499, 0.6462], ["Ga", 0.495, 0.0483, 0.7522], ["O", 0.9437, 0.743, 0.3401], ["Al", 0.6814, 0.8556, 0.9852], ["O", 0.3879, 0.218, 0.2545], ["Al", 0.4155, 0.3372, 0.6349], ["O", 0.5762, 0.6828, 0.599], ["O", 0.1803, 0.9249, 0.9509], ["O", 0.4192, 0.5057, 0.6162], ["Al", 0.6259, 0.2695, 0.7898], ["O", 0.4303, 0.7579, 0.7455], ["Al", 0.8561, 0.7634, 0.2046], ["O", 0.3711, 0.9848, 0.8421], ["Al", 0.1125, 0.794, 0.0239], ["Al", 0.8687, 0.4754, 0.1478], ["O", 0.1757, 0.0917, 0.2885], ["O", 0.4256, 0.4814, 0.3552], ["O", 0.3567, 0.9988, 0.3972], ["O", 0.5622, 0.961, 0.0042], ["O", 0.2525, 0.3266, 0.6317], ["O", 0.3904, 0.9222, 0.6145], ["O", 0.0165, 0.2332, 0.6467], ["O", 0.3647, 0.5955, 0.1231], ["O", 0.7469, 0.6671, 0.4413], ["O", 0.9988, 0.0366, 0.4755], ["O", 0.8098, 0.8672, 0.4999], ["O", 0.5572, 0.9895, 0.2414], ["O", 0.2015, 0.8123, 0.1513], ["Ga", 0.161, 0.4055, 0.5192], ["Al", 0.9858, 0.1545, 0.8612], ["O", 0.1804, 0.6557, 0.3016], ["Al", 0.1227, 0.336, 0.7385], ["Al", 0.7083, 0.9737, 0.2315], ["Al", 0.6939, 0.58, 0.607], ["O", 0.7629, 0.9748, 0.8953], ["O", 0.1614, 0.4349, 0.8717], ["O", 0.7629, 0.3557, 0.1403], ["Al", 0.3211, 0.8648, 0.7479], ["Al", 0.5577, 0.4716, 0.8694], ["O", 0.5909, 0.5184, 0.0264], ["O", 0.5808, 0.7719, 0.0808], ["O", 0.8471, 0.8231, 0.7283], ["O", 0.6878, 0.2671, 0.6491], ["O", 0.0282, 0.0312, 0.7582], ["O", 0.978, 0.086, 0.9969], ["O", 0.0416, 0.6871, 0.5489], ["O", 0.8689, 0.4724, 0.3126], ["O", 0.6067, 0.5915, 0.2451], ["Al", 0.0853, 0.9063, 0.823], ["Al", 0.7701, 0.2162, 0.2344], ["O", 0.9738, 0.6105, 0.8172], ["O", 0.2223, 0.5455, 0.493], ["Al", 0.9912, 0.5872, 0.6612], ["O", 0.8549, 0.2164, 0.8124], ["Al", 0.8448, 0.0144, 0.4722], ["O", 0.5505, 0.8572, 0.4672], ["Al", 0.8786, 0.7372, 0.8491], ["Al", 0.4111, 0.8468, 0.4016], ["Al", 0.1422, 0.0021, 0.4137], ["Al", 0.4729, 0.5259, 0.2091], ["O", 0.9972, 0.8172, 0.9119], ["O", 0.7824, 0.0626, 0.337], ["O", 0.6524, 0.2735, 0.3367], ["O", 0.4207, 0.5575, 0.8651], ["O", 0.6105, 0.9325, 0.7023], ["Al", 0.376, 0.5637, 0.4814], ["O", 0.9948, 0.7836, 0.1349], ["Al", 0.3088, 0.5393, 0.9762], ["O", 0.1268, 0.3029, 0.1179], ["Al", 0.6653, 0.3114, 0.4986], ["Al", 0.0603, 0.5428, 0.9307], ["Ga", 0.7172, 0.5374, 0.3501]]}, "run_times": ["r²SCAN and HSE06 on the channel's crystal in our DFT code (8 atoms): 26 s on 16 vCPUs (Intel Xeon).", "melt and quench of the insulator on the channel with PET-MAD, 10 runs (239 atoms): 1,036 to 1,414 s each on 16 vCPUs (AMD EPYC).", "r²SCAN relaxation of the stack in our DFT code, 10 runs (239 atoms): 105 to 224 s each on 16 vCPUs (Intel Xeon).", "melt, quench and vibrations of the glass with PET-MAD, on its energy's gradient, 6 runs (125 atoms): 6,760 to 6,919 s each on 4 vCPUs (AMD EPYC).", "r²SCAN relaxation of the glass in our DFT code, 6 runs (125 atoms): 109 to 301 s each on 16 vCPUs (AMD EPYC).", "levels of the glass in our DFT code, once with HSE06 and twice with dielectric-dependent PBE0, 6 runs (125 atoms): 171 to 451 s each on 16 vCPUs (AMD EPYC, Intel Xeon)."]}